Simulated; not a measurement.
{"formula": "MgRh6Ge4", "space_group": "P-6m2", "property": "relaxed structure and formation energy", "method": {"name": "r²SCAN", "program": "dft", "known_error": "On alloys and other crystals with few anions or none in our tests, it missed measured formation enthalpies by 0.05 eV per atom and volumes by 1.5% on average. Its competing phases and elements may have used any of our builds. Put on one zero, their energies agreed within 0.13 meV per atom in nine of ten, but about one magnetic run in fifty ended in another state."}, "notes": ["A learned potential took the relaxation's first steps, and DFT finished it. No distortion of lower symmetry was looked for, except any that an order of spins or orbitals brings, so the crystal may be unstable against one.", "The hull is built from a list of measured and predicted phases of these elements, in the same method. Most of those were relaxed by a learned potential and then loosely by DFT, which in a few left the potential's cell as it was.", "In our tests the cohesive energies of 22 transition metals missed by 0.4 eV per atom on average, and a compound carries its elements' errors in proportion.", "The states at the Fermi level are averaged over about 0.1 eV.", "A label such as Rh1 counts that element's sites, in the structure's order.", "The formation energy is relative to hcp Mg, fcc Rh and diamond Ge.", "Our list of phases has no other structure of this formula, so none was compared."], "structure": {"cell": {"a": 7.201, "c": 3.686}, "sites": [["Mg", "1a", 0, 0, 0], ["Rh", "3j", 0.5339, 0.4661, 0], ["Rh", "3k", 0.1936, 0.8064, 0.5], ["Ge", "1c", "1/3", "2/3", 0], ["Ge", "3k", 0.8046, 0.1954, 0.5]], "relaxed_in": "r²SCAN", "before_relaxation": {"source": "a calculated one, made by putting other elements into a structure from the Materials Project or the Crystallography Open Database and relaxing it with the learned potential PET-OMat", "space_group": "P-6m2", "cell": {"a": 7.26, "c": 3.727}, "sites": [["Mg", "1a", 0, 0, 0], ["Rh", "3j", 0.534, 0.466, 0], ["Rh", "3k", 0.1937, 0.8063, 0.5], ["Ge", "1c", "1/3", "2/3", 0], ["Ge", "3k", 0.8046, 0.1954, 0.5]]}}, "values": {"formation_energy_eV_per_atom": -0.567, "energy_above_hull_meV_per_atom": 2, "cohesive_energy_eV_per_atom": 5.1, "band_gap_eV": 0.0, "states_at_fermi_level_per_eV_per_atom": 0.38, "unenhanced_sommerfeld_coefficient_mJ_per_K2_per_mol_of_atoms": 0.91, "density_g_per_cm3": 9.35, "volume_Å3_per_atom": 15.05, "magnetic_order": "none", "dimensions_of_bonding": 3, "is_polar": false, "nearest_neighbours_Å": {"Rh–Ge": 2.43, "Mg–Rh": 3.04}, "neighbours": {"Mg": "6 Rh at 3.04 Å and 6 Ge at 3.06 Å", "Rh1": "5 Ge at 2.50 Å and 6 Rh (2 at 2.87 and 4 at 2.89 Å)", "Rh2": "4 Ge (2 at 2.43 and 2 at 2.54 Å), 6 Rh (4 at 2.89 and 2 at 3.02 Å) and 2 Mg at 3.04 Å", "Ge1": "9 Rh (3 at 2.50 and 6 at 2.54 Å) [tricapped trigonal prism]", "Ge2": "6 Rh (2 at 2.43 and 4 at 2.50 Å), 2 Ge at 2.98 Å and 2 Mg at 3.06 Å"}, "shortest_distances_of_other_pairs_Å": {"Mg–Mg": 3.69}, "lowest_mixture_of_other_formulas": [{"formula": "Rh3Ge2", "space_group": "P-3m1", "share_of_atoms": 0.455, "formation_energy_eV_per_atom": -0.516, "structure_is_by_analogy": true}, {"formula": "MgRh2Ge", "space_group": "Fm-3m", "share_of_atoms": 0.364, "formation_energy_eV_per_atom": -0.639, "structure_is_from": "the Materials Project"}, {"formula": "RhGe", "space_group": "Pnma", "share_of_atoms": 0.182, "formation_energy_eV_per_atom": -0.558, "structure_is_from": "the Materials Project"}], "energy_above_that_mixture_meV_per_atom": 2}, "notes_on_the_results": {"notes": ["No lower state came from starting with parallel spins."]}, "run_times": {"relaxation_and_ground_state": ["The learned potential PET-MAD, first guess at the structure, which DFT may not use (11 atoms): 11 s on 4 vCPUs (Intel Xeon).", "r²SCAN single point, 5 runs (11 atoms): from 12 s (250 k-points, light settings) to 24 s (686 k-points) on 4 vCPUs (AMD EPYC), summing to 89 s.", "r²SCAN relaxation (11 atoms, 270 k-points, 5 steps): 29 s on 4 vCPUs (AMD EPYC).", "r²SCAN single point with band energies (11 atoms, 396 k-points, bands at 132 k-points): 12 s on 16 vCPUs (AMD EPYC).", "Together these used 12 vCPU-minutes."]}}